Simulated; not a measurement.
{"material": "amorphous SiO₂/largely crystalline HfO₂ with an oxide layer of 75% Na and 25% Li", "family": "dipole layers between amorphous silica and largely crystalline hafnia", "design": {"dopant": "Li", "codopant": "Na", "share": 75}, "added_cations_1e14_per_cm2": {"Li": 1.81, "Na": 5.44}, "method": "Learned potentials made this structure. NEP89 quenched the two films, and PET-MAD relaxed them, and then, with every mass set to 25 u, melted the middle of the stack at 5000 K, held it at 3200 K for 4.5 ps, cooled it to 1400 K in 9 ps and then to 100 K, and relaxed it. r²SCAN at 500 eV (PAW, Γ point, dipole correction) then relaxed it for up to 12 steps, towards 0.12 eV/Å. Atoms tagged 0 stayed where the potentials put them, and those tagged 2 moved as one body. The undoped stacks' and crystalline oxides' values were calculated beforehand in the DFT code, with the same PAW files. A threshold shift is the vacuum step of a blank, which is the same stack with a layer of HfO₂, less this stack's.", "check_against_measurements": "This method missed its check: for six elements, differences between mean shifts were 0.32 V off, where 0.25 was allowed and predicting no change gives 0.44. That supports a large change's direction, and not its size. The other quantities are unchecked. No measured shift was compared for Li. No measured shift was compared for Na.", "limits": "There is no silicon channel, gate metal or fixed charge, and the layer was put at the interface by hand. The potentials have no explicit long-range electrostatics. PET-MAD's energies favour large dipoles more than r²SCAN's do, so it probably exaggerates differences between layers. The slab's free faces can set its gap. The melt's height is fixed by an assumed volume for each oxide, which the added thickness mostly repeats.", "note": "This is one small glass. Its step scatters from glass to glass by 0.6 to 1.2 V, depending on the layer, so only the mean of many is a prediction. A state's shares are as the DFT code divides it among the atoms, and another division would give other shares.", "zero_of_the_shifts": "The blank only adds HfO₂ to HfO₂, which should shift nothing, yet its vacuum step lies 0.26 ± 0.05 V from that of the stack with no layer, for an unknown cause. So the zero of these shifts is unsure by about that much, and those from the blank were mostly more negative than the measured ones.", "threshold_shift_of_all_cells_V": {"mean": -1.454, "standard_error": 0.088, "cells": 125, "mean_from_the_stack_with_no_layer": -1.189}, "r2SCAN": {"vacuum_step_hafnia_less_silica_eV": 0.505, "slab_gap_eV": 3.553, "highest_filled_state_shares": {"O": 0.95, "Si": 0.0, "Hf": 0.05, "Na": 0.0, "Li": 0.0}, "lowest_empty_state_shares": {"O": 0.65, "Si": 0.25, "Hf": 0.01, "Na": 0.07, "Li": 0.02}, "threshold_shift_V": -1.273, "largest_force_left_eV_per_angstrom": 0.214, "dopants": {"Li": {"effective_coordination_number": 2.58, "oxygen_bond_angstrom": 1.914, "share_of_its_oxygens_on_Si": 0.6, "share_of_its_oxygens_on_Hf": 0.6}, "Na": {"effective_coordination_number": 3.94, "oxygen_bond_angstrom": 2.371, "share_of_its_oxygens_on_Si": 0.55, "share_of_its_oxygens_on_Hf": 0.59}}, "Si_O_Si_bridges": 44, "oxygens_on_one_Si": 8, "O_O_bonds": 0}, "structure_from_the_learned_potentials": {"cell_angstrom": [10.5, 10.5, 28.0], "elements": "O Si Si O O Si Si O O Si O O O O O O Si Si O O O O O Si O O O O O Si O O Si Si Si O O O O O Si O Si O O Si O Si O O O O O O Si Si Si O Si O Si O O O O O Si Si Si O O O O O Hf O O O O O Hf O Hf O Hf O O O O Hf O O O O O Hf O Hf Hf O Hf O O Hf Hf O O O O Hf O O Hf O O Hf Hf O Hf Hf O Hf Hf O O O Hf O O O O Hf O Hf O O Hf Hf O O O O O O Na O Na Na Na Li Na O Na O O Li", "tags": "100010010110110111110011000011111010011100101100100110011100101100100111222212212121221211222221122221211212112212211212111111212112211222111111111111111111", "positions_angstrom": [[10.327, 4.421, 9.688], [0.858, 0.258, 6.512], [0.683, 7.931, 6.164], [0.767, 7.976, 7.794], [6.166, 10.441, 11.747], [5.648, 7.048, 6.419], [1.409, 3.101, 6.577], [3.68, 6.749, 12.732], [6.904, 7.275, 5.366], [2.817, 2.083, 11.732], [0.434, 9.023, 12.263], [8.52, 2.298, 8.039], [4.28, 1.615, 11.121], [1.983, 0.654, 11.628], [2.857, 6.079, 7.884], [3.047, 2.85, 13.103], [3.42, 7.898, 13.871], [5.884, 1.465, 11.197], [9.982, 6.895, 10.944], [2.133, 8.281, 9.668], [10.346, 3.455, 6.319], [1.143, 9.414, 5.63], [9.002, 2.992, 13.277], [9.841, 8.496, 11.193], [4.306, 6.373, 5.763], [8.108, 4.556, 6.818], [7.948, 8.412, 7.451], [8.141, 2.042, 5.566], [8.311, 8.885, 11.543], [7.614, 2.553, 9.32], [8.419, 4.831, 11.523], [1.976, 7.625, 14.589], [4.879, 6.55, 11.58], [8.178, 8.204, 5.83], [6.769, 9.063, 11.1], [1.36, 10.481, 8.035], [1.685, 6.778, 5.636], [1.96, 2.981, 10.698], [6.468, 9.223, 9.494], [3.087, 9.213, 12.874], [8.206, 0.493, 6.12], [6.148, 6.028, 7.567], [8.174, 3.255, 11.947], [6.993, 0.261, 7.215], [4.565, 8.039, 14.96], [1.66, 10.011, 12.714], [1.627, 2.932, 8.164], [8.802, 3.104, 6.643], [10.153, 9.373, 9.844], [5.395, 8.51, 7.148], [6.852, 3.969, 9.069], [8.626, 2.462, 10.595], [4.188, 6.919, 10.114], [9.749, 0.4, 6.634], [2.838, 5.842, 6.29], [1.384, 3.93, 9.549], [9.297, 5.533, 10.339], [5.283, 5.066, 11.84], [6.639, 9.308, 7.883], [1.596, 1.596, 5.944], [8.63, 2.729, 14.912], [2.412, 4.269, 6.004], [5.931, 7.82, 11.703], [6.428, 1.51, 9.669], [9.667, 7.594, 5.641], [8.064, 9.692, 5.125], [2.76, 6.709, 9.385], [0.899, 9.18, 8.885], [7.376, 5.182, 8.135], [8.368, 6.036, 9.099], [7.167, 2.123, 14.957], [2.063, 5.382, 10.024], [4.449, 6.529, 21.064], [4.119, 8.278, 22.874], [2.971, 10.029, 22.449], [6.928, 4.779, 22.828], [8.93, 4.185, 15.644], [9.372, 8.282, 22.872], [6.971, 10.032, 20.869], [3.041, 1.218, 18.67], [0.307, 1.279, 21.342], [8.517, 6.549, 17.198], [5.564, 4.778, 21.35], [8.614, 2.672, 17.939], [2.974, 3.028, 22.446], [1.676, 4.784, 22.825], [3.112, 8.25, 18.82], [6.977, 6.523, 20.867], [1.298, 0.169, 14.13], [6.886, 9.893, 18.714], [4.447, 3.029, 21.055], [4.445, 10.032, 21.064], [9.698, 6.532, 21.059], [1.674, 1.279, 22.815], [9.371, 4.784, 22.875], [2.071, 10.012, 18.73], [3.176, 6.405, 17.021], [8.227, 6.529, 22.452], [5.562, 1.281, 21.353], [9.369, 1.275, 22.87], [8.225, 3.03, 22.457], [5.76, 6.482, 17.117], [1.721, 3.033, 20.862], [2.011, 3.01, 18.648], [4.418, 4.815, 17.567], [6.977, 3.029, 20.87], [5.788, 9.739, 17.039], [9.697, 3.033, 21.066], [0.58, 10.048, 17.312], [9.917, 1.312, 17.46], [9.691, 10.029, 21.054], [6.93, 8.279, 22.82], [9.654, 4.714, 17.566], [1.721, 10.026, 20.861], [1.726, 6.528, 20.862], [6.902, 3.166, 18.746], [7.075, 6.55, 18.723], [4.116, 1.283, 22.874], [4.458, 8.195, 17.13], [2.973, 6.528, 22.45], [0.527, 1.294, 19.21], [1.187, 9.268, 15.522], [1.908, 6.508, 18.749], [8.202, 4.84, 18.966], [0.513, 4.775, 19.2], [8.531, 10.28, 17.591], [0.312, 4.783, 21.347], [3.056, 4.784, 19.076], [1.678, 8.281, 22.819], [9.713, 1.605, 15.446], [0.541, 8.233, 19.182], [8.225, 10.028, 22.451], [6.928, 1.283, 22.829], [9.648, 8.217, 17.628], [5.69, 8.219, 19.162], [4.118, 4.775, 22.869], [0.311, 8.282, 21.344], [5.56, 8.28, 21.35], [0.507, 6.454, 17.237], [6.119, 1.276, 19.152], [5.695, 4.865, 19.254], [9.862, 8.564, 15.635], [0.579, 3.091, 17.204], [2.892, 9.521, 16.656], [3.834, 9.558, 10.661], [6.618, 2.62, 12.095], [1.589, 2.501, 15.076], [5.376, 2.989, 14.073], [4.671, 1.392, 17.116], [1.743, 6.27, 15.857], [7.539, 10.438, 15.453], [3.187, 3.359, 16.924], [7.411, 5.992, 15.376], [8.191, 8.255, 19.028], [5.859, 3.462, 17.104], [3.549, 4.638, 12.508]]}, "structure_after_r2SCAN": {"cell_angstrom": [10.5, 10.5, 28.0], "elements": "O Si Si O O Si Si O O Si O O O O O O Si Si O O O O O Si O O O O O Si O O Si Si Si O O O O O Si O Si O O Si O Si O O O O O O Si Si Si O Si O Si O O O O O Si Si Si O O O O O Hf O O O O O Hf O Hf O Hf O O O O Hf O O O O O Hf O Hf Hf O Hf O O Hf Hf O O O O Hf O O Hf O O Hf Hf O Hf Hf O Hf Hf O O O Hf O O O O Hf O Hf O O Hf Hf O O O O O O Na O Na Na Na Li Na O Na O O Li", "tags": "100010010110110111110011000011111010011100101100100110011100101100100111222212212121221211222221122221211212112212211212111111212112211222111111111111111111", "positions_angstrom": [[10.25, 4.367, 9.662], [0.858, 0.258, 6.512], [0.683, 7.931, 6.164], [0.767, 7.976, 7.794], [6.182, 10.588, 11.689], [5.648, 7.048, 6.419], [1.409, 3.101, 6.577], [3.223, 6.849, 12.572], [6.904, 7.275, 5.366], [2.676, 2.062, 11.772], [0.178, 9.051, 12.269], [8.52, 2.298, 8.039], [4.081, 1.503, 11.078], [1.782, 0.675, 11.842], [2.857, 6.079, 7.884], [2.973, 2.862, 13.099], [2.77, 7.71, 13.911], [5.704, 1.537, 11.093], [9.938, 6.855, 10.94], [2.125, 8.262, 9.681], [10.346, 3.455, 6.319], [1.143, 9.414, 5.63], [8.521, 2.75, 13.31], [9.702, 8.453, 11.143], [4.306, 6.373, 5.763], [8.108, 4.556, 6.818], [7.948, 8.412, 7.451], [8.141, 2.042, 5.566], [8.14, 8.748, 11.444], [7.533, 2.509, 9.289], [8.408, 4.758, 11.532], [1.247, 7.42, 14.425], [4.664, 6.71, 11.728], [8.178, 8.204, 5.83], [6.62, 9.144, 11.087], [1.36, 10.481, 8.035], [1.685, 6.778, 5.636], [1.821, 2.91, 10.699], [6.41, 9.239, 9.47], [2.694, 9.231, 13.19], [8.206, 0.493, 6.12], [6.148, 6.028, 7.567], [7.936, 3.222, 11.907], [6.993, 0.261, 7.215], [3.813, 7.554, 15.09], [1.31, 10.052, 12.896], [1.627, 2.932, 8.164], [8.802, 3.104, 6.643], [10.112, 9.326, 9.807], [5.395, 8.51, 7.148], [6.852, 3.969, 9.069], [8.475, 2.369, 10.608], [4.159, 6.759, 10.142], [9.749, 0.4, 6.634], [2.838, 5.842, 6.29], [1.313, 3.892, 9.553], [9.257, 5.488, 10.351], [5.328, 5.423, 12.312], [6.639, 9.308, 7.883], [1.596, 1.596, 5.944], [7.772, 2.286, 14.768], [2.412, 4.269, 6.004], [5.545, 8.125, 11.754], [6.249, 1.546, 9.544], [9.667, 7.594, 5.641], [8.064, 9.692, 5.125], [2.729, 6.667, 9.403], [0.899, 9.18, 8.885], [7.376, 5.182, 8.135], [8.346, 6.033, 9.109], [6.346, 1.636, 14.526], [1.98, 5.342, 9.981], [3.256, 6.037, 21.031], [2.925, 7.786, 22.842], [1.777, 9.537, 22.416], [5.734, 4.287, 22.795], [7.852, 3.693, 15.62], [8.178, 7.79, 22.839], [5.777, 9.54, 20.836], [1.852, 0.73, 18.751], [-0.887, 0.787, 21.309], [7.399, 6.096, 17.109], [4.37, 4.286, 21.317], [7.404, 2.09, 17.856], [1.78, 2.536, 22.413], [0.482, 4.292, 22.792], [1.971, 7.746, 18.85], [5.783, 6.031, 20.834], [0.71, 0.092, 14.27], [5.819, 9.412, 18.681], [3.253, 2.537, 21.023], [3.251, 9.54, 21.031], [8.504, 6.04, 21.026], [0.481, 0.787, 22.782], [8.178, 4.292, 22.842], [0.915, 9.506, 18.741], [2.067, 5.94, 16.99], [7.033, 6.037, 22.419], [4.368, 0.789, 21.32], [8.176, 0.783, 22.837], [7.031, 2.538, 22.424], [4.648, 5.956, 17.14], [0.528, 2.541, 20.829], [0.842, 2.524, 18.67], [3.264, 4.324, 17.559], [5.783, 2.538, 20.838], [4.684, 9.31, 17.051], [8.504, 2.541, 21.034], [-0.461, 9.63, 17.221], [8.796, 0.828, 17.407], [8.497, 9.537, 21.021], [5.736, 7.787, 22.788], [8.545, 4.262, 17.506], [0.528, 9.534, 20.829], [0.532, 6.036, 20.829], [5.75, 2.653, 18.708], [5.984, 6.056, 18.691], [2.922, 0.792, 22.842], [3.409, 7.697, 17.225], [1.78, 6.036, 22.417], [-0.672, 0.801, 19.182], [0.27, 8.976, 15.436], [0.757, 6.017, 18.72], [7.062, 4.331, 18.873], [-0.648, 4.31, 19.178], [7.447, 9.734, 17.456], [-0.882, 4.291, 21.315], [1.901, 4.301, 19.056], [0.484, 7.789, 22.786], [8.775, 1.138, 15.388], [-0.616, 7.76, 19.098], [7.031, 9.536, 22.418], [5.734, 0.791, 22.797], [8.563, 7.746, 17.496], [4.575, 7.749, 19.109], [2.924, 4.283, 22.836], [-0.883, 7.791, 21.311], [4.366, 7.788, 21.317], [-0.596, 5.93, 17.17], [4.978, 0.777, 19.12], [4.543, 4.343, 19.215], [9.06, 8.038, 15.511], [-0.571, 2.629, 17.223], [1.865, 9.031, 16.679], [3.623, 9.557, 11.053], [6.321, 2.837, 11.835], [0.496, 2.232, 15.224], [4.404, 2.426, 14.842], [3.425, 0.798, 17.24], [0.669, 6.039, 15.734], [6.32, 10.016, 15.376], [2.05, 2.825, 16.939], [6.259, 5.583, 15.234], [7.095, 7.763, 18.952], [4.712, 2.944, 17.032], [3.707, 4.57, 12.739]]}, "run_times": ["melt and quench of 2 cells with the learned potential PET-MAD, 64 runs (156 atoms): 2,071 to 7,393 s each on 4 vCPUs (AMD EPYC, Intel Xeon).", "r²SCAN relaxation, 126 runs (156 atoms): 105 to 1,042 s each on 16 vCPUs (AMD EPYC, Intel Xeon).", "HSE06 single point, 4 runs (156 atoms): 309 to 415 s each on 16 vCPUs (AMD EPYC)."]}